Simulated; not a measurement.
{"material": "amorphous Hf₆₇Si₁₆Ti₉Zr₈ oxide", "family": "amorphous high-κ oxides", "design": {"base": "Hf", "second": "Zr", "second_percent": 8, "third": "Si", "third_percent": 16, "fourth": "Ti", "fourth_percent": 9, "nitrogen": 0}, "nominal_atomic_percent": {"Hf": 22.33, "O": 66.67, "Si": 5.33, "Ti": 3.0, "Zr": 2.67}, "method": "One cell of this glass, which learned potentials quenched from the melt and DFT then relaxed. One cell's values scatter about the glass's. Springs kept the hot anions from pairing. So fast a quench leaves more disorder than a real glass has, and the composition may really crystallise or unmix. VASP then calculated the cells in r²SCAN+rVV10 at one k-point, without spin. A cell counts as relaxed if no force is over 0.15 eV/Å. A learned potential proposes how the ions follow a strain or a field, and directions in which it slides are pinned. That can leave one cell's modulus a fifth too high. The moduli are Voigt's averages, an upper bound. Neighbours are counted within 1.32 times the cation's usual distance to its three nearest anions, and their means are over the cations. The mean bond length averages each kind of bond's median. The formation energy is from the elements' crystals and molecules, whose runs had their own cutoff and k-meshes, with no correction. The electrons' responses are plain r²SCAN's. The spectrum is of independent electrons on a finer mesh, with the empty bands raised by HSE06's shift. Tauc's line is fitted where α is 30,000 to 200,000 per cm, and no gap is given where it ends well below the cells' lowest transitions. The index is at 633 nm, from ε∞ in a finite field, with that spectrum's dispersion.", "check_against_measurements": {"summary": "Against measurements on dense films and bulk glasses of oxides and oxynitrides, this method's mean error, and its root-mean-square error in a change, were: density 1% low and 5% (45 cases); Young's modulus 18% low and 21% (29 cases); index 1% high and 3% (34 cases); dielectric constant κ 3% low and 37% (76 cases); Tauc gap 13% low and 23% (31 cases, and 1 with no value). Over amorphous materials of all sorts, they were 1% high and 2% for 50 bond lengths, and 1% high and 13% for 53 coordination numbers. No formation energy or thermal conductivity was compared.", "properties": {"density": {"bar": "met", "least_change_taken_as_resolved": "12%"}, "Young's modulus": {"bar": "missed, with an error in a change of 21% (23% among films), against a bar of 11% and 64% for predicting no change", "least_change_taken_as_resolved": "26%"}, "refractive index": {"bar": "missed, with an error in a change of 4.1% among films, against a bar of 3.5% and 19% for predicting no change", "least_change_taken_as_resolved": "7%"}, "dielectric constant κ": {"bar": "missed, with an error in a change of 37% (45% among films), against a bar of 15% and 90% for predicting no change", "least_change_taken_as_resolved": "57%"}, "Tauc gap": {"bar": "missed, with an error in a change of 23%, against a bar of 9% and 39% for predicting no change", "least_change_taken_as_resolved": "26%"}, "mean bond length": {"bar": "missed, with an error in a change of 2.7% among films, against a bar of 2% and 22% for predicting no change", "least_change_taken_as_resolved": "4%"}, "mean coordination number": {"bar": "missed, with an error in a change of 13% (15% among films), against a bar of 10% and 69% for predicting no change", "least_change_taken_as_resolved": "17%"}}}, "atoms_in_the_cell": {"Hf": 22, "O": 66, "Si": 6, "Ti": 3, "Zr": 2}, "density_g_per_cm3": 7.19, "youngs_modulus_gpa": 119.988, "mean_coordination": 5.758, "mean_bond_length_angstrom": 2.036, "formation_energy_ev_per_atom": -3.535, "bulk_modulus_gpa": 102.701, "shear_modulus_gpa": 45.963, "failures": [], "structure_from_the_learned_potential": {"cubic_cell_side_angstrom": 10.844, "positions_angstrom": {"Hf": [[0.721, 5.841, 0.56], [9.22, 4.917, 4.995], [10.138, 4.264, 8.285], [10.144, 7.885, 5.045], [6.258, 3.868, 3.935], [6.773, 7.919, 5.158], [6.039, 1.108, 2.031], [0.595, 1.783, 6.297], [6.892, 9.697, 10.207], [1.193, 3.49, 2.91], [1.295, 2.317, 10.03], [8.727, 1.744, 3.991], [4.021, 7.383, 9.97], [5.007, 10.662, 6.442], [8.361, 10.323, 6.758], [7.04, 4.443, 9.592], [6.422, 2.701, 7.043], [8.503, 9.444, 2.685], [8.737, 7.173, 10.309], [3.964, 4.085, 1.098], [3.468, 2.46, 4.726], [8.428, 1.655, 9.851]], "O": [[8.722, 5.594, 8.965], [3.463, 5.453, 6.875], [10.631, 6.089, 4.342], [1.143, 8.497, 5.514], [2.136, 4.793, 1.53], [4.77, 1.706, 7.676], [5.684, 6.355, 5.72], [2.291, 3.007, 6.611], [5.085, 3.525, 5.589], [7.161, 7.969, 3.085], [8.494, 6.713, 5.73], [2.699, 9.54, 3.281], [4.224, 6.148, 0.63], [6.501, 2.384, 9.229], [0.162, 2.289, 8.328], [10.371, 8.727, 3.174], [7.848, 5.245, 3.457], [9.56, 0.978, 5.727], [7.305, 5.846, 0.383], [8.356, 3.449, 0.018], [7.501, 0.227, 3.287], [7.398, 0.633, 0.419], [5.216, 4.148, 10.258], [7.734, 8.33, 9.1], [3.874, 9.855, 7.828], [2.081, 4.56, 4.532], [8.121, 0.04, 8.695], [5.38, 4.88, 2.438], [6.096, 4.684, 7.699], [5.001, 6.916, 8.33], [6.862, 0.867, 6.232], [9.912, 3.363, 3.688], [8.306, 8.929, 0.738], [10.051, 9.097, 6.958], [8.513, 9.214, 4.868], [3.182, 2.965, 2.778], [1.145, 1.951, 1.325], [10.659, 4.229, 1.558], [3.715, 0.634, 5.252], [3.02, 3.274, 10.154], [0.744, 10.16, 1.144], [10.711, 7.179, 9.783], [10.261, 1.149, 10.662], [5.036, 10.291, 2.304], [0.663, 5.883, 7.57], [5.332, 2.102, 3.608], [2.78, 0.895, 9.542], [1.328, 1.988, 4.415], [0.455, 4.245, 9.921], [1.495, 8.423, 8.09], [1.522, 7.436, 1.526], [5.087, 9.278, 4.788], [6.678, 9.202, 6.718], [5.69, 8.217, 0.136], [8.416, 3.128, 8.165], [3.158, 9.138, 10.243], [4.505, 7.728, 2.88], [7.516, 2.792, 2.574], [1.201, 0.014, 6.928], [9.837, 0.676, 2.525], [10.583, 3.925, 6.297], [4.846, 2.083, 0.73], [5.156, 0.03, 9.831], [2.203, 6.421, 9.703], [9.664, 6.384, 1.16], [7.76, 3.267, 5.304]], "Si": [[4.3, 9.266, 3.327], [0.038, 0.748, 1.293], [3.653, 10.366, 9.348], [1.07, 7.005, 8.702], [5.033, 5.835, 7.12], [0.861, 9.305, 6.884]], "Ti": [[1.264, 8.916, 2.366], [1.897, 4.758, 6.276], [4.601, 2.174, 9.693]], "Zr": [[5.815, 6.844, 1.735], [8.734, 4.555, 1.719]]}}, "structure_relaxed_by_dft": {"cubic_cell_side_angstrom": 10.815, "positions_angstrom": {"Hf": [[0.724, 5.811, 0.545], [9.196, 4.902, 4.981], [10.099, 4.268, 8.264], [10.148, 7.857, 5.039], [6.227, 3.867, 3.93], [6.756, 7.898, 5.132], [6.04, 1.118, 2.014], [0.573, 1.783, 6.3], [6.885, 9.694, 10.182], [1.18, 3.476, 2.903], [1.261, 2.29, 10.013], [8.683, 1.736, 3.995], [4.002, 7.382, 9.951], [4.998, 10.626, 6.428], [8.339, 10.279, 6.731], [7.008, 4.441, 9.556], [6.422, 2.688, 7.022], [8.505, 9.421, 2.684], [8.718, 7.167, 10.283], [3.933, 4.086, 1.093], [3.454, 2.45, 4.7], [8.434, 1.665, 9.784]], "O": [[8.69, 5.587, 8.937], [3.447, 5.444, 6.863], [10.646, 6.054, 4.356], [1.179, 8.469, 5.505], [2.122, 4.808, 1.572], [4.768, 1.684, 7.667], [5.664, 6.332, 5.688], [2.256, 3.01, 6.637], [5.058, 3.507, 5.583], [7.154, 7.945, 3.068], [8.484, 6.693, 5.712], [2.695, 9.536, 3.261], [4.213, 6.132, 0.625], [6.486, 2.39, 9.207], [0.072, 2.258, 8.332], [10.358, 8.671, 3.168], [7.823, 5.23, 3.452], [9.531, 0.974, 5.722], [7.282, 5.829, 0.373], [8.341, 3.442, 10.812], [7.48, 0.218, 3.283], [7.4, 0.654, 0.402], [5.159, 4.143, 10.187], [7.735, 8.33, 9.062], [3.871, 9.811, 7.826], [2.107, 4.513, 4.523], [8.076, 0.05, 8.656], [5.378, 4.86, 2.414], [6.084, 4.674, 7.664], [4.99, 6.901, 8.313], [6.849, 0.859, 6.189], [9.869, 3.358, 3.666], [8.286, 8.907, 0.74], [10.049, 9.089, 6.937], [8.501, 9.181, 4.856], [3.167, 2.936, 2.748], [1.147, 1.929, 1.341], [10.626, 4.193, 1.528], [3.694, 0.629, 5.255], [2.973, 3.265, 10.175], [0.726, 10.103, 1.117], [10.681, 7.17, 9.755], [10.227, 1.144, 10.656], [5.043, 10.261, 2.275], [0.634, 5.882, 7.545], [5.315, 2.097, 3.601], [2.751, 0.905, 9.506], [1.308, 1.991, 4.423], [0.46, 4.232, 9.883], [1.513, 8.41, 8.084], [1.549, 7.422, 1.471], [5.088, 9.264, 4.765], [6.657, 9.163, 6.704], [5.681, 8.194, 0.121], [8.364, 3.141, 8.113], [3.131, 9.135, 10.259], [4.494, 7.696, 2.882], [7.487, 2.774, 2.568], [1.225, 0.031, 6.922], [9.819, 0.651, 2.549], [10.541, 3.901, 6.283], [4.848, 2.1, 0.722], [5.137, 0.038, 9.819], [2.2, 6.387, 9.672], [9.646, 6.359, 1.157], [7.733, 3.266, 5.295]], "Si": [[4.295, 9.245, 3.305], [0.04, 0.724, 1.307], [3.63, 10.345, 9.339], [1.07, 6.992, 8.678], [5.018, 5.824, 7.099], [0.893, 9.29, 6.87]], "Ti": [[1.271, 8.877, 2.345], [1.886, 4.75, 6.255], [4.584, 2.19, 9.668]], "Zr": [[5.809, 6.825, 1.725], [8.703, 4.53, 1.706]]}}, "run_times": ["melt and quench on the learned potential PET-MAD-S 1.6 (with VASP's single points, to correct its pressure), 6 runs (99 to 102 atoms): 5,337 to 6,764 s each on 4 vCPUs (AMD EPYC).", "r²SCAN+rVV10 relaxation in VASP, 6 runs (99 to 102 atoms): 444 to 1,483 s each on 16 vCPUs (AMD EPYC, Intel Xeon).", "r²SCAN response to a field in VASP, 4 runs (99 to 102 atoms): 871 to 3,867 s each on 16 vCPUs (AMD EPYC, Intel Xeon).", "r²SCAN+rVV10 force constants in VASP, 4 runs (99 to 102 atoms): 694 to 1,059 s each on 16 vCPUs (AMD EPYC, Intel Xeon).", "r²SCAN+rVV10 elastic constants in VASP, 6 runs (99 to 102 atoms): 1,194 to 2,071 s each on 16 vCPUs (AMD EPYC, Intel Xeon).", "HSE06 levels in VASP, 4 runs (99 to 102 atoms): 153 to 322 s each on 16 vCPUs (AMD EPYC, Intel Xeon).", "r²SCAN optical spectrum in VASP, 4 runs (99 to 102 atoms): 590 to 945 s each on 16 vCPUs (AMD EPYC, Intel Xeon)."]}